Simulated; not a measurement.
{"formula": "BaSrSn3", "space_group": "Cmcm", "property": "orbital make-up of the electronic states", "method": {"name": "r²SCAN, with Löwdin's projections of the states", "program": "our DFT code", "known_error": "In our tests on 61 crystals, our DFT code and VASP agreed within 0.05 eV on a centre and 1 point on a share nine times in ten, but another choice of orbitals often changes a share by 10 to 60% of itself, and typically moves a centre by 0.1 eV, or by 0.3 for an early metal's d and 0.7 for a metal's p."}, "notes": ["Our DFT code projects the states on free atoms' orbitals, made orthogonal by Löwdin's method, and our own script averages over energy, so counts and shares are approximate.", "A shell's centre is the mean energy of the middle 80% of its filled states, over all its element's atoms, and its marks are the means around their 10% and 90% points. Its count includes its share of the bonds, so a formally empty shell has one too.", "Energies are from the Fermi level, and states are counted down to −17 eV. A shell may have gaps between its marks, so its centre is a mean and needn't be a level. Weight in a distant band can pull a mark far out, and the centre too.", "Densities of states are of both spins, and are converged to about 5%, except beside narrow peaks and in dips. Those at the Fermi level are averaged over about 0.1 eV, so beside a steep edge they take in its tail.", "The rest of the states lies in shells that aren't named, such as most elements' outer s, or in no orbital, as between the atoms. Most metals' empty p shells aren't projected on, so their neighbours' counts and shares take in part of that weight.", "The empty d shells of Ba and Sr are projected on for the shares, and not for the counts.", "The d shells of Ba and Sr are wide enough to take in part of the neighbours' states, so their weight at the Fermi level can be too high.", "These states are calculated without spin–orbit coupling, which would split Ba 5p and Sn 5p."], "values": {"filled_shells": {"Ba 5p": {"electrons_per_atom": 6.0, "centre_eV": -14.11, "lower_mark_eV": -14.2, "upper_mark_eV": -14.0}, "Sn 5s": {"electrons_per_atom": 1.6, "centre_eV": -7.17, "lower_mark_eV": -9.1, "upper_mark_eV": -3.0}, "Sn 5p": {"electrons_per_atom": 3.2, "centre_eV": -2.1, "lower_mark_eV": -6.0, "upper_mark_eV": -0.5}}, "states_at_the_fermi_level_per_eV_per_atom": 0.34, "mean_states_per_eV_per_atom_in_ranges_from_the_fermi_level": {"−1.5 to 0 eV": 0.58, "−0.3 to 0 eV": 0.47, "0 to 0.3 eV": 0.33, "0 to 1.5 eV": 0.52}, "shares_at_the_fermi_level_percent": {"Sn 5p": 53, "Sr 4d": 17, "Ba 5d": 17, "Sn 5s": 9, "the rest": 4}, "states_at_the_fermi_level_per_eV_per_atom_of_its_element": {"Ba 5d": 0.29, "Sr 4d": 0.29, "Sn 5s": 0.052, "Sn 5p": 0.3}}, "structure": {"cell": {"a": 5.049, "b": 31.035, "c": 4.611}, "sites": [["Ba", "4c", 0, 0.0776, 0.25], ["Sr", "4c", 0, 0.7961, 0.25], ["Sn", "4c", 0, 0.3736, 0.25], ["Sn", "4c", 0, 0.4726, 0.25], ["Sn", "4c", 0, 0.685, 0.25]], "relaxed_in": "r²SCAN", "starting_structure": "a calculated one from the Alexandria database"}, "ground_state": {"method": "r²SCAN", "program": "our DFT code", "energy_above_hull_meV_per_atom": 55, "magnetic_order": "none"}, "notes_on_the_results": {"notes": ["Within 1.5 eV of the Fermi level the density of states, per eV and atom and averaged over about 0.1 eV, is highest (0.83) at −1.40 eV. It stays above half of that from −2.58 to −0.08 eV, which reaches beyond those 1.5 eV. Within 1.5 eV of the Fermi level it is lowest (0.31) at +0.10 eV."]}, "run_times": {"this_property": ["Our DFT code, r²SCAN single point with density of states, 2 runs (10 atoms, 392 k-points, 2,366-point k-mesh for the density of states): 74 to 80 s each on 16 vCPUs (AMD EPYC).", "Of these, the runs added for the analysis of the shells (methods run: r²SCAN) used 20 vCPU-minutes.", "Of these, the runs added for the analysis of the Fermi level (methods run: r²SCAN) used 21 vCPU-minutes.", "A calculation may also rest on runs that weren't added for it."]}}